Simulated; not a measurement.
{"material": "amorphous Si₇₉N₁₁H₁₀ at 2.283 g/cm³", "nominal_atomic_percent": {"H": 10.0, "N": 11.0, "Si": 79.0}, "how_its_cells_were_made": "Learned potentials (NEPs) cooled 6 melts of about 105 atoms (starting temperature 2500 to 3100 K) at 5.6 to 380 K/ps, at the stated density. Of several coolings of each, the amorphous one of lowest energy was annealed by the learned potential PET-MAD. The amorphous ones were 5 from NEP89 and 1 from the NEP fitted to PBEsol. VASP, in r²SCAN+rVV10 without spin, then relaxed each glass's atoms at 0 K. Springs hindered gas molecules from forming while it was hot. The density is an input. So fast a quench leaves far more dangling bonds than a real film has, and the composition may really crystallise or unmix.", "cell": "Number 2 of 6. One cell's values scatter about the glass's.", "atoms_in_the_cell": {"H": 11, "N": 11, "Si": 83}, "structure": {"method": "A learned potential's quench, last relaxed in r²SCAN+rVV10 by our DFT code.", "cubic_cell_side_angstrom": 12.199, "positions_angstrom": {"H": [[3.15, 11.34, 7.49], [7.16, 1.65, 6.81], [10.95, 5.14, 2.65], [8.64, 10.52, 11.16], [8.07, 11.82, 0.98], [4.9, 2.01, 6.8], [7.13, 2.94, 4.87], [2.93, 3.18, 11.58], [6.12, 0.55, 2.32], [6.18, 3.61, 10.5], [9.17, 0.73, 6.77]], "N": [[9.32, 10.17, 2.48], [11.05, 10.65, 10.05], [10.71, 9.06, 4.93], [1.06, 10.01, 5.98], [11.2, 11.26, 6.53], [11.61, 2.2, 1.24], [9.08, 10.46, 7.89], [9.45, 8.46, 9.92], [11.41, 8.78, 7.89], [8.07, 8.36, 3.98], [8.69, 11.02, 5.09]], "Si": [[3.45, 6.88, 1.81], [2.43, 1.19, 9.31], [5.8, 11.1, 9.35], [0.42, 10.47, 10.85], [0.01, 8.62, 0.03], [7.87, 7.8, 0.62], [0.28, 5.21, 0.36], [0.21, 3.96, 10.58], [3.69, 10.34, 3.79], [4.67, 3.13, 1.89], [1.94, 1.06, 6.99], [7.59, 4.94, 6.62], [9.52, 11.52, 6.56], [2.58, 4.65, 6.8], [4.07, 1.24, 5.82], [10.26, 5.69, 12.01], [7.72, 10.83, 2.05], [11.62, 9.57, 6.34], [11.71, 8.12, 3.8], [2.13, 7.53, 9.93], [0.55, 3.43, 1.83], [0.18, 9.62, 2.09], [5.7, 3.07, 9.18], [0.82, 6.19, 6.66], [11.24, 5.3, 9.05], [9.88, 7.98, 11.56], [8.42, 4.34, 12.19], [10.57, 10.96, 1.51], [4.74, 0.99, 9.73], [11.38, 4.41, 6.82], [4.07, 6.85, 8.83], [2.24, 5.61, 3.31], [8.83, 1.58, 2.94], [9.93, 11.26, 11.31], [7.88, 8.08, 9.26], [5.98, 9.64, 6.23], [5.22, 5.34, 1.51], [3.87, 4.99, 4.9], [8.23, 2.07, 0.65], [4.83, 8.58, 2.74], [7.55, 11.98, 4.08], [8.18, 3.53, 3.98], [2.38, 3.41, 10.05], [9.24, 9.64, 4.17], [8.4, 7.11, 2.76], [6.03, 1.42, 1.1], [0.15, 7.4, 8.5], [6.05, 6.89, 10.07], [9.13, 4.61, 9.9], [0.99, 3.06, 6.19], [9.59, 4.89, 5.35], [6.7, 5.92, 12.06], [3.77, 2.81, 4.07], [1.91, 11.22, 2.52], [2.68, 9.75, 10.33], [4.92, 10.2, 11.38], [2.47, 9.12, 5.46], [1.03, 0.46, 11.11], [3.9, 4.52, 8.7], [5.32, 11.59, 5.02], [0.57, 11.71, 5.93], [2.61, 2.68, 1.04], [1.76, 7.0, 12.19], [10.27, 9.62, 8.91], [4.11, 8.49, 7.06], [3.8, 10.35, 8.4], [9.56, 2.5, 8.88], [1.39, 2.71, 3.89], [10.37, 6.21, 3.51], [2.51, 0.4, 0.69], [0.62, 0.5, 3.8], [7.65, 5.91, 8.66], [6.0, 5.91, 5.19], [11.01, 0.95, 2.36], [11.55, 2.02, 11.68], [6.19, 9.38, 1.02], [7.41, 9.96, 8.05], [9.43, 1.31, 10.96], [7.49, 2.81, 7.71], [6.44, 8.14, 4.56], [6.93, 5.34, 3.12], [1.41, 7.24, 4.69], [4.59, 0.23, 11.93]]}}, "density": {"method": "It's an input.", "g_per_cm3": 2.28}, "pressure": {"method": "The static pressure at that density, in r²SCAN+rVV10 by our DFT code.", "known_error": "It was within 1.5 GPa of VASP's in 19 films. It depends on the quench, and isn't a prediction of a deposited film's stress.", "gpa": 0.8}, "thermal_conductivity": {"method": "Calculated by the harmonic theory of Allen and Feldman, in r²SCAN+rVV10 without spin, by our plane-wave PAW DFT code. That relaxed the cell's atoms again at its volume, to 0.003 eV/Å, and found its force constants by perturbation theory, at 500 eV and the k-point (¼, ¼, ¼). They were interpolated to 4×4×4 wavevectors, with the long-ranged forces of the Born charges. A mode's diffusivity sums its couplings to the others by the heat flux, and we gave that sum's delta function a Gaussian's standard deviation of 1.2 meV, which is four spacings of the lower half of the modes. The modes have Bose–Einstein statistics, and the structure is frozen at every temperature. Anharmonicity, the long free paths of sound waves, any electrons' heat and a film's interfaces are left out.", "known_error": "It failed its check, and can read far too low. For 17 films of silicon nitride, silicon and carbon at room temperature, it gave a median 0.7 of the measured value, and 0.4 to 1.0 for eight in ten. It told them apart no better than one constant does. Hydrogenated silicon came out at a third of the measured value, and a bulk diamond-like carbon at under a tenth. Three carbon films read 0.8 to 1.5 at room temperature, and 0.4 to 0.9 at 100 K.", "cautions": ["Some of these results are doubtful; see the notes after them."], "at_300_k_w_per_m_k": 0.699, "along_x_y_and_z_at_300_k_w_per_m_k": [0.774, 0.633, 0.692], "by_temperature_w_per_m_k": {"100 K": 0.405, "150 K": 0.539, "200 K": 0.619, "250 K": 0.668, "300 K": 0.699, "400 K": 0.735, "500 K": 0.754, "600 K": 0.764}, "notes_on_the_results": {"cautions": ["In this cell, halving or doubling the Gaussian changes the value at 100 K by 17%."]}}, "dielectric_response": {"method": "Perturbation theory in r²SCAN+rVV10 by our DFT code, on a shifted 2×2×2 mesh, with the ions' part from the harmonic modes at Γ. One soft mode can dominate that part in a cell.", "known_error": "These weren't checked against measurements, and defect levels in a quenched cell's gap can inflate them. In 16 cells the electronic constant was a median 7% above that of a method in VASP, and the static one 11%.", "electronic_dielectric_constant": 13.1, "static_dielectric_constant": 14.9, "mean_born_charges_e": {"H": -0.77, "N": -3.33, "Si": 0.54}}, "run_times": ["r²SCAN+rVV10 relaxation, perturbation theory with a field and Allen–Feldman sums in our DFT code (105 atoms): 985 s on 16 vCPUs (AMD EPYC)."]}